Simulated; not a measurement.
{"formula": "MgZr4Zn", "space_group": "P4/mmm", "property": "plasma frequency and Fermi velocity", "method": {"name": "r²SCAN", "program": "The DFT code and BoltzTraP2 26.3.1", "known_error": "In our tests on 28 metals, its plasma frequencies missed the measured ones by 13% in the median and were mostly too high, most of all in the magnets Fe and FeSn, at 1.7 and 2.6 times the measured."}, "notes": ["BoltzTraP2 interpolated the bands from 363 irreducible k-points. The sums over the Fermi surface are at 300 K, without spin–orbit coupling. The plasma frequency is Drude's, unscreened. All electrons are taken to have one mean free path λ, which isn't calculated. Correlations that make electrons heavier are left out."], "values": {"plasma_frequency_eV": 3.42, "rms_fermi_velocity_1e5_m_per_s": 3.16, "resistivity_times_mean_free_path_1e-16_ohm_m2": 14.7, "lowest_plasma_frequency_eV": 2.75, "highest_plasma_frequency_eV": 3.7, "resistivity_times_mean_free_path_along_best_axis_1e-16_ohm_m2": 12.3, "resistivity_times_mean_free_path_along_worst_axis_1e-16_ohm_m2": 23.8}, "structure": {"cell": {"a": 3.213, "c": 12.7}, "sites": [["Mg", "1a", 0, 0, 0], ["Zr", "2g", 0, 0, 0.3586], ["Zr", "2h", 0.5, 0.5, 0.1866], ["Zn", "1d", 0.5, 0.5, 0.5]], "relaxed_in": "r²SCAN", "starting_structure": "a calculated one from the Alexandria database"}, "ground_state": {"method": "r²SCAN", "program": "dft", "energy_above_hull_meV_per_atom": 24, "magnetic_order": "none"}, "notes_on_the_results": {"notes": ["The plasma frequency is 3.70 eV in the ab plane and 2.75 along c, with a root mean square of 3.42. On their own k-mesh, these sums have 0.98 states per eV and atom at the Fermi level.", "The resistivity times λ is 12.3 × 10⁻¹⁶ Ω m² in the ab plane and 23.8 along c, with a harmonic mean of 14.7."]}, "run_times": {"this_property": ["r²SCAN single point with band energies, 2 runs (6 atoms, 324 k-points): 10 s (bands at 72 k-points) and 12 s (bands at 168 k-points) on 4 vCPUs (AMD EPYC).", "r²SCAN single point with band energies, 3 runs (6 atoms, 324 k-points): from 7 s (bands at 363 k-points) to 9 s (bands at 320 k-points) on 16 vCPUs (AMD EPYC), summing to 24 s.", "BoltzTraP2, band interpolation and Boltzmann transport, 3 runs (6 atoms, 6 bands): from 4 s (72 irreducible k-points) to 4 s (363 irreducible k-points) on 4 vCPUs (AMD EPYC), summing to 12 s.", "Together these used 8.7 vCPU-minutes."]}}